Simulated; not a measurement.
{"conductor": "OsSi (CsCl type)", "space_group": "Pm-3m (221)", "shape": "a free-standing wire along [110]", "atoms_in_the_bare_cut's_repeat": "Os8Si8", "nominal_diameter_nm_at_r²SCAN's_lattice": 0.79, "series": ["The wires of OsSi (CsCl type) along [110]", "Conductors' bare wires of about 0.8 nm in diameter"], "about": "The ballistic conductance counts the channels that are open along the current, with the atoms at rest. It's the most that this perfect periodic structure could pass, with ideal contacts, and isn't a resistivity: a real line conducts far less once it's longer than a mean free path, and roughness can scatter its surface's states most.", "method": "Plane-wave PAW DFT in VASP, in r²SCAN, PBEsol and RPBE, at 450 eV, with the datasets Si and Os, about 11 Å of vacuum and no dipole correction. The structure is r²SCAN's, and in PBEsol and RPBE it's scaled evenly to that method's own bulk volume, without being relaxed again. The self-consistent run, which gives the work function, has a Gaussian smearing of 0.06 eV, and k-points that span 60 Å or more. In its fixed potential we took the bands and their slopes at 48 k-points in r²SCAN, on a mesh that is 3 times as fine near the Fermi level. Our own script then continued each level linearly across its cell of that mesh, found the chemical potential at 300 K, and averaged the number of open channels over the electrons' energies. The bulk's values are calculated likewise, along the same direction. The nominal diameter and cross-section are those of a cylinder that holds the conductor's atoms at the bulk's mean volume for an atom. The excess energy is at 0 K, over as much of the bulk crystal as its atoms make. 1 fΩ m² is 10⁻¹⁵ Ω m², and one quantum is 77.5 µS.", "structure_found_by": "Of the round cuts of about this diameter through the crystal, we took the one that breaks the fewest bonds for its girth and keeps near the formula, by a count of bonds and not by DFT. It keeps r²SCAN's bulk lattice along its axis, in the shortest repeat. PBEsol relaxed all its atoms, both as cut and from a shaken start with no symmetry. The shaken one ended no lower, to within 6 meV, so r²SCAN then relaxed the other. Longer repeats and other packings weren't searched, so it needn't be the lowest form, and a real wire might reconstruct or break up. r²SCAN's relaxation has 0.1 eV of smearing, and k-points that span 80 Å or more. With those it also tried a start with parallel moments and one with mixed signs. The cell is 0.153 eV lower with moments, so it was relaxed again with them, and the other methods start from those. Each method's final run also started from larger moments, whose state is taken, with no further relaxation, if it's over 3 meV lower. r²SCAN was also searched again with its final run's settings, from parallel and mixed moments, and the lowest settled state is taken if it's over 3 meV lower, in that method alone and with no further relaxation. Another magnetic order may be lower still.", "tests": "Our sums gave free electrons' exact conductance within 1% in one, two and three dimensions, but they can miscount at a node or a small gap, usually upwards, unless the mesh there is very fine. Several metals' bulk conductances are within about 1% of those that a second code, our DFT code, gave by another method, and CoSi's and CuAl2's within 3%. A finer mesh moved most tested bulks' by at most about 1%. In six wires, of Cu, Ru, Mo, NiAl, CoSi and NbAs, a cutoff of 600 eV, 5 Å more vacuum or denser k-points in the self-consistent run moved r²SCAN's conductance by at most 1.3%, its excess energy by 0.2% and its work function by 0.09 eV (2%). Two other settings matter more. ", "lab_check": "The conductance hasn't been checked against measurements. The work functions missed our check, on 24 clean faces of ten elements, in films of 1.5 nm or more, against Derry, Kern and Worth's recommended values (as arXiv:1902.07811 quotes them). On average r²SCAN's were 0.28 eV (5.9%) off, PBEsol's 0.20 eV (4.2%) and RPBE's 0.41 eV (8.7%), mostly too low, where our mark was 5%. Their changes between faces were 38 to 43% off, against a mark of 35%, though about 89% had the right sign.", "doubts": ["Some of these results are doubtful; see the notes after them."], "results": {"r²SCAN": {"ballistic_conductance_along": {"[110]": {"in_quanta_of_2e2_over_h": 5.1, "per_area_of_the_cross_section_per_fOhm_m2": 0.808, "the_bulk's_per_fOhm_m2": 0.457, "over_the_bulk's": 1.77, "quanta_with_the_chemical_potential_shifted_by_eV": {"-0.2": 5.66, "-0.1": 5.36, "+0.1": 5.34, "+0.2": 5.14}, "percent_in_the_up_spin": 41, "conductivity_over_the_bulk's_if_all_states_had_one_lifetime": 0.999}}, "density_of_states_at_the_chemical_potential_per_eV_and_atom_of_the_conductor": 0.365, "the_bulk's_density_of_states": 0.127, "work_function_eV": 4.62, "excess_energy_eV_per_atom": 1.08, "excess_energy_per_nominal_surface_J_m2": 2.69, "moments_in_the_atoms'_spheres_muB": {"least": -0.07, "most": 0.84, "sum": 3.72}}, "PBEsol": {"lengths_scaled_by": 0.9995, "ballistic_conductance_along": {"[110]": {"in_quanta_of_2e2_over_h": 6.38, "per_area_of_the_cross_section_per_fOhm_m2": 1.01, "the_bulk's_per_fOhm_m2": 0.47, "over_the_bulk's": 2.15, "quanta_with_the_chemical_potential_shifted_by_eV": {"-0.2": 7.62, "-0.1": 6.67, "+0.1": 5.71, "+0.2": 5.3}, "percent_in_the_up_spin": 46, "conductivity_over_the_bulk's_if_all_states_had_one_lifetime": 0.872}}, "density_of_states_at_the_chemical_potential_per_eV_and_atom_of_the_conductor": 0.9, "the_bulk's_density_of_states": 0.135, "work_function_eV": 4.7, "excess_energy_eV_per_atom": 1.181, "excess_energy_per_nominal_surface_J_m2": 2.94, "moments_in_the_atoms'_spheres_muB": {"least": -0.02, "most": 0.44, "sum": 2.22}}, "RPBE": {"lengths_scaled_by": 1.0104, "ballistic_conductance_along": {"[110]": {"in_quanta_of_2e2_over_h": 5.81, "per_area_of_the_cross_section_per_fOhm_m2": 0.902, "the_bulk's_per_fOhm_m2": 0.481, "over_the_bulk's": 1.88, "quanta_with_the_chemical_potential_shifted_by_eV": {"-0.2": 7.24, "-0.1": 6.51, "+0.1": 5.44, "+0.2": 5.66}, "percent_in_the_up_spin": 42, "conductivity_over_the_bulk's_if_all_states_had_one_lifetime": 0.848}}, "density_of_states_at_the_chemical_potential_per_eV_and_atom_of_the_conductor": 0.766, "the_bulk's_density_of_states": 0.145, "work_function_eV": 4.52, "excess_energy_eV_per_atom": 0.952, "excess_energy_per_nominal_surface_J_m2": 2.32, "moments_in_the_atoms'_spheres_muB": {"least": -0.03, "most": 0.57, "sum": 2.84}}, "PBEsol+SOC": {"no_result": "It's magnetic in PBEsol, and we added spin–orbit coupling only where there are no moments."}}, "agreement_on_the_conductance_per_area": {"[110]": {"range_across_methods_as_percent_of_their_mean": 22, "it_is": "above the bulk's in every method"}}, "inside_the_wire": {"about": "In r²SCAN. The shares of the conductance along [110] weigh each state by its projections on the atoms' spheres, which favour d orbitals.", "a_bond_joins_atoms_of_the_ideal_cut_within_A": 3.05, "percent_of_the_bulk's_bonds_lost": 34, "mean_change_in_a_bond's_length_percent": -2.1, "widest_distance_across_between_nuclei_A": 6.5, "percent_of_atoms_that_lost_a_bond": 88, "percent_of_the_conductance_on_those": 99}, "structure_in_r²SCAN": {"repeat_A": [[4.1573, 0.0, 0.0]], "currents'_directions": {"[110]": [1.0, 0.0, 0.0]}, "atoms_A": [["Si", 2.079, 3.533, 7.751], ["Si", 0.0, 5.417, 7.751], ["Os", 0.0, 3.473, 6.233], ["Os", 0.0, 3.473, 9.268], ["Os", 2.079, 5.477, 6.233], ["Os", 2.079, 5.477, 9.269], ["Si", 0.0, 1.318, 7.751], ["Si", 2.079, 3.33, 4.989], ["Si", 2.079, 3.33, 10.513], ["Os", 2.079, 1.51, 6.436], ["Os", 2.079, 1.51, 9.065], ["Si", 0.0, 5.62, 4.989], ["Si", 0.0, 5.62, 10.513], ["Si", 2.079, 7.632, 7.751], ["Os", 0.0, 7.44, 6.436], ["Os", 0.0, 7.44, 9.066]], "their_moments_muB": [0.0, 0.0, 0.17, 0.17, 0.17, 0.17, -0.02, -0.07, -0.07, 0.85, 0.85, -0.07, -0.07, -0.02, 0.85, 0.85]}, "notes_on_the_results": {"doubts": ["It has moments in r²SCAN, unlike the bulk in these runs. r²SCAN tends to overestimate a metal's moments, so they may be too large or spurious."]}, "run_times": ["r²SCAN relaxation of a bulk crystal, in VASP, 2 runs (2 atoms): 11 to 23 s each on 16 vCPUs (AMD EPYC, Intel Xeon).", "r²SCAN bands of a bulk crystal, in VASP (2 atoms): 184 s on 16 vCPUs (Intel Xeon).", "PBEsol relaxation of a bulk crystal, in VASP, 2 runs (2 atoms): 5 to 8 s each on 16 vCPUs (AMD EPYC).", "PBEsol bands of a bulk crystal, in VASP (2 atoms): 75 s on 16 vCPUs (AMD EPYC).", "RPBE relaxation of a bulk crystal, in VASP, 2 runs (2 atoms): 6 to 12 s each on 16 vCPUs (AMD EPYC).", "RPBE bands of a bulk crystal, in VASP (2 atoms): 102 s on 16 vCPUs (AMD EPYC).", "PBEsol bands with spin–orbit coupling of a bulk crystal, in VASP (2 atoms): 356 s on 16 vCPUs (AMD EPYC).", "PBEsol relaxation of a wire, in VASP, 2 runs (16 atoms): 89 to 141 s each on 32 vCPUs (AMD EPYC, Intel Xeon).", "r²SCAN relaxation of a wire, in VASP, 2 runs (16 atoms): 326 to 1,670 s each on 32 vCPUs (AMD EPYC).", "r²SCAN single point of a wire, in VASP, 5 runs (16 atoms): 249 to 753 s each on 32 vCPUs (AMD EPYC, Intel Xeon).", "r²SCAN bands of a wire, in VASP (16 atoms): 1,139 s on 32 vCPUs (AMD EPYC).", "r²SCAN single point of a bulk crystal, in VASP (2 atoms): 77 s on 16 vCPUs (AMD EPYC).", "PBEsol bands of a wire, in VASP (16 atoms): 494 s on 32 vCPUs (Intel Xeon).", "PBEsol single point of a wire, in VASP (16 atoms): 175 s on 32 vCPUs (AMD EPYC).", "PBEsol single point of a bulk crystal, in VASP (2 atoms): 28 s on 16 vCPUs (Intel Xeon).", "RPBE bands of a wire, in VASP (16 atoms): 548 s on 32 vCPUs (Intel Xeon).", "RPBE single point of a wire, in VASP (16 atoms): 107 s on 32 vCPUs (Intel Xeon).", "RPBE single point of a bulk crystal, in VASP (2 atoms): 40 s on 16 vCPUs (AMD EPYC)."]}